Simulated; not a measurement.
{"formula": "Rb4LiCe3Se8", "space_group": "R-3m", "property": "magnetic ground state among collinear orders", "method": {"name": "r²SCAN+rVV10", "program": "dft", "known_error": "On compounds of Ce, Yb and the actinides in our tests, it told rightly whether a magnet has a net moment or is an antiferromagnet in 29 of 41, and gave moments to 30 of 43 that have no magnetic order. Its competing phases and elements may have used any of our builds. Put on one zero, their energies agreed within 0.13 meV per atom in nine of ten, but about one magnetic run in fifty ended in another state."}, "notes": ["The moments are spins alone, and a site's is that within a sphere whose radius is about 0.4 of its atom's shortest bond.", "The polarisation is averaged over about 0.1 eV.", "r²SCAN leaves the 4f electron of trivalent Ce at the Fermi level, which can make an insulator a metal. A partly filled 4f shell has several states in r²SCAN, and a calculation can end in one that is up to 0.1 eV per atom above the lowest.", "r²SCAN+rVV10 can give a metal moments that are too large, or that the real one lacks, and can choose the wrong order.", "The moment on Ce is the spin alone, without the orbital moment, which opposes the spin and is usually larger."], "caution": "Some of these results are doubtful; see the notes after them.", "structure": {"cell": {"a": 8.573, "c": 23.482}, "sites": [["Rb", "3a", 0, 0, 0], ["Rb", "9e", 0.5, 0, 0], ["Li", "3b", 0, 0, 0.5], ["Ce", "9d", 0.5, 0, 0.5], ["Se", "6c", 0, 0, 0.2341], ["Se", "18h", 0.1628, 0.8372, 0.1018]], "relaxed_in": "r²SCAN+rVV10", "starting_structure": "a calculated one from the Alexandria database"}, "values": {"magnetic_order": "ferromagnetic", "kind_of_order_is_decided_in_this_method": false, "net_moment_μB_per_formula_unit": 1.0, "magnetisation_T": 0.023, "site_moments_μB": {"Ce": 0.42}, "spin_polarisation_at_fermi_level_percent": 100, "whole_band_gap_of_the_insulating_spin_eV": 1.48, "list_of_orders": [{"order": "spins opposed in none of the Ce–Ce pairs at 4.29 Å and all at 8.21 Å", "energy_meV_per_magnetic_atom": 0.0}, {"order": "parallel spins", "energy_meV_per_magnetic_atom": 0}, {"order": "spins opposed in 2/3 of the Ce–Ce pairs at 4.29 Å and 1/3 at 8.21 Å", "energy_meV_per_magnetic_atom": 1.3}, {"order": "spins opposed in 2/3 of the Ce–Ce pairs at 4.29 Å and 2/3 at 8.21 Å", "energy_meV_per_magnetic_atom": 1.4}]}, "ground_state": {"method": "r²SCAN+rVV10", "program": "dft", "energy_above_hull_meV_per_atom": 38}, "notes_on_the_results": {"notes": ["By their coarse meshes of k-points, the list's energies can be several meV off.", "The magnetic order is undecided, since the lowest states are too close to rank with confidence. One of them has opposed spins and no net moment, and the values are for another.", "This is the lowest state found from five collinear starts. The list's distances and energies, per Ce, are from rougher runs with fewer k-points, on the structure relaxed from parallel spins. With the full k-points, and relaxed only where that promised a gain, the best other state lies within 0.1 meV per Ce of it. The list leaves out the state without moments, which lies at +91.", "The ground state's Fermi level lies less than 0.1 eV above a gap of about 0.6 eV, with 1 electron between them for every 16 atoms, and less than 0.1 eV below a gap of about 0.4 eV, with 2 holes between them for every 16 atoms. It is a half-metal, with its gap in the minority spin."]}}